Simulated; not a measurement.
{"formula": "Rb2KCuO2", "space_group": "Pnnm", "property": "spin–orbit splittings at the band edges", "method": {"name": "r²SCAN with spin–orbit coupling", "program": "dft", "known_error": "In our tests on 11 semiconductors with no atom heavier than tellurium, r²SCAN's split-off energies were typically 5% under the measured ones (in Carrier and Wei, arXiv:cond-mat/0403409), while its gaps are usually too narrow, and its spin splittings have had only one test against measurement (Sakano et al., arXiv:1205.3005)."}, "notes": ["The bands, and so the gap, were made self-consistent with spin–orbit coupling, with no atom moved.", "The crystal has an inversion, which with time reversal keeps every level twofold, so no band's spins are split.", "Coordinates of k are in the reciprocal axes of the conventional cell.", "The remaining notes are on the crystal's structure and ground state.", "r²SCAN binds monovalent Cu in oxides too weakly against divalent Cu and the metal, by about 0.1 eV for each Cu atom in our test against measurement. So it makes Cu₂O unstable against CuO and Cu, though the real one is stable.", "r²SCAN puts Cu's and Ag's filled d levels too high, so such a compound's gap is typically 0.8 to 1.5 eV too narrow, and can close."], "values": {"r²SCAN_gap_without_the_coupling_eV": 1.66, "r²SCAN_gap_with_the_coupling_eV": 1.65, "valence_top_at": "zone-boundary point k = (0.5, 0, 0.5)", "conduction_bottom_at": "Γ", "valence_spin_splitting_meV": 0, "valence_spin_splitting_coefficient_α_eV_Å": 0, "conduction_spin_splitting_meV": 0, "conduction_spin_splitting_coefficient_α_eV_Å": 0}, "structure": {"cell": {"a": 5.95, "b": 10.603, "c": 4.323}, "sites": [["Rb", "4g", 0.389, 0.246, 0], ["K", "2a", 0, 0, 0], ["Cu", "2c", 0, 0.5, 0], ["O", "4g", 0.2404, 0.6021, 0]], "relaxed_in": "r²SCAN", "starting_structure": "a calculated one from the Alexandria database"}, "ground_state": {"method": "r²SCAN", "program": "dft", "energy_above_hull_meV_per_atom": 45, "magnetic_order": "none"}, "notes_on_the_results": {"notes": ["Without the coupling, neither edge is a threefold level that lies clear of the other bands, so no split-off energy is given."]}, "run_times": {"this_property": ["r²SCAN+SOC single point with band energies (12 atoms, 36 k-points, with a search for the band edges over many further k-points): 14 s on 16 vCPUs (Intel Xeon)."]}}